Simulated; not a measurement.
{"formula": "Y2ScAs2", "space_group": "P4/mbm", "property": "magnetic moments under pressure", "method": {"name": "r²SCAN, from cells of slightly less and more volume with the shape and atoms relaxed, at 0 K", "program": "dft", "known_error": "In our tests of r²SCAN on three strongly magnetic metals, the net moment's fall with pressure was within 12% of the measured one in two of them, but three times too small in YFe₂, and in 29 crystals whose d ln m/d ln V was 1 or more, another meta-GGA found no magnetic order in half, and typically differed by a factor of two in the rest."}, "caution": "The crystal's structure or ground state is in some doubt; see the notes after the results.", "values": {"log_moment_slope_with_log_volume": 1.85, "hydrostatic_bulk_modulus_GPa": 83.0}, "structure": {"cell": {"a": 7.55, "c": 3.993}, "sites": [["Y", "4g", 0.1557, 0.6557, 0], ["Sc", "2b", 0, 0, 0.5], ["As", "4h", 0.3463, 0.8463, 0.5]], "relaxed_in": "r²SCAN", "starting_structure": "a calculated one from the Alexandria database"}, "ground_state": {"method": "r²SCAN", "program": "dft", "energy_above_hull_meV_per_atom": 82, "magnetic_order": "ferromagnetic"}, "notes_on_the_results": {"notes": ["With 2% less and more volume (steps of 0.02 in ln V), and the shape and atoms relaxed, in the same magnetic order, the pressure changes by +1.73 and −1.59 GPa, which is a bulk modulus of 83.0 GPa. Each 1% of volume changes a by 0.34% and c by 0.32%.", "The integral of the spin density's size, which is 0.17 μB per atom, changes by −3.85% when squeezed and by +3.56% when stretched, so d ln m/d ln V is 1.85. The net moment changes by −0.027 and +0.025 μB per formula unit.", "The remaining notes are on the crystal's structure and ground state.", "DFT often gives a metal weak moments that the real one lacks, so this one's may not be real."]}, "run_times": {"this_property": ["r²SCAN relaxation in a fixed cell, 5 runs (10 atoms, 400 k-points, spin-polarised): from 18 s (2 steps) to 40 s (1 step) on 16 vCPUs, summing to 2.6 min."]}}